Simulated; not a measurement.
{"what": "Modifying a surface, as before an etch: O replaced by S, on bare amorphous Al₂O₃", "coverage": "8 exchanges in the cell, which is 7.2 per nm²", "series": "The coverage changes, through 1, 3, 6, 8, 11 and 16 in the cell.", "method": "Plane-wave PAW DFT in our DFT code, with a smooth cutoff centred on 570 eV, a Γ-centred 2×2 mesh, a dipole correction, and Gaussian smearing of 0.02 eV, extrapolated to zero. Slabs and gases were relaxed in r²SCAN+rVV10. RPBE, rev-vdW-DF2 and HSE06 are single points on the r²SCAN+rVV10 structures and lattice, and of those only rev-vdW-DF2 has dispersion. The cell keeps the untreated lattice, so a modified layer can be strained. Energies have no zero-point, thermal or spin–orbit terms, and none is a barrier. Each slab's energy had a search for lower electronic states, spin-polarised ones included (a lighter one in HSE06). Each gas is the lowest of a few shapes, in each functional's own lowest spin, which needn't be the measured ground state.", "starting_surface": "Al₃₆H₆O₅₇, over 110.9 Å². The slab was cut from a glass that the learned potential PET-MAD-S 1.6 quenched from the melt, and that r²SCAN+rVV10 relaxed to zero stress. Its lower part is held, and carries three split water molecules. That potential placed the water, and annealed the slab, and r²SCAN+rVV10 then chose among several forms. This is one patch of 1.1 nm² of one glass, whose sites differ from each other and from other patches'.", "search": "Basin hopping with short anneals, on the learned potentials PET-MAD-XS and PET-MAD-S (1.6), which have no spin, tried 8,405 structures, with the added atoms on the surface, in its bonds and beneath it. From the lowest, 200 more were tried on another learned potential. The lowest structures at a neighbouring coverage (after a further search) were also tried here, first on a learned potential. The surface's own atoms could move, but none was added or lost beyond the exchange, which fixes only the net composition. A structure didn't count if a molecule had come off, if two like added atoms had bonded, if one lay among the held atoms, or if it stood over 6 Å above the starting top. DFT calculated 18 of them and relaxed 10, with PET-MAD-S choosing the optimiser's steps. The lowest in this cell needn't be the real surface's form, nor one that it can reach.", "known_errors": "This surface's values haven't been checked against measurements. On elemental metals, r²SCAN+rVV10 overbound 14 measured adatoms by a mean 12% of their bonds (0.41 eV), and RPBE erred by 5%. Against nine measured enthalpies of reactions among main-group gases, the bare electronic energies were off by a mean 2% (0.16 eV) in r²SCAN+rVV10, 8% in RPBE, 5% in rev-vdW-DF2 and 2% in HSE06. Against four of tungsten's fluorides, which also lack spin–orbit coupling, r²SCAN+rVV10 overbound by a mean 7% (0.9 eV). Removal energies haven't been checked against measurements, and aren't etch rates. They can jump by several eV between coverages, with how well the hole heals. Of about 1,600 whose remaining atoms another calculation also reached, a fifth were over 10% lower with the rest in its lowest known form. RPBE's removal energies can be far below the others'. In one test each on Si, TiN and HfO₂, relaxing the slabs in RPBE at its own volume raised them by 1, 5 and 19% (up to 0.65 eV), which closed under a fifth of that difference. A second search, twice as hard and from another seed, ended over 0.05 eV a cell above or below the first in 3 of 78 plain overlayers, and in 33 of 76 rebuilt layers. Those 33 differed by a median 3% of the mean reaction energy (0.04 eV), and four by over 10%. On the same structures and one k-point, VASP differed from our DFT code by a mean 0.7% in both 173 reaction energies (0.01 eV) and 100 removal energies (0.03 eV). Lower structures can still have been missed. A rebuilt layer's shift of levels depends on the structure that its search ended in, which all the methods share. In 76 such layers a second search moved it by a mean 22% (0.24 eV) in r²SCAN+rVV10, and by up to 2 eV, with a change of sign. It moved 78 plain overlayers' shifts by a mean 4%, and seven of those by 0.05 to 0.5 eV.", "lowest_structure_in_r²SCAN+rVV10": "Back bonds broken in the cell, besides those of the atoms that were exchanged: 4. Added atoms that lie beneath a neighbour: 2. Atoms other than H, N, O, S and halogens that lie over 1.2 Å from the starting places that they best match: 4 Al (up to 2.2 Å; 2 lifted by over 1.5 Å, and at most 1.8). New bonds among the surface's own atoms: 5 Al–O.", "reaction_energies_eV (negative is downhill)": [{"reaction": "O(surface) + H₂S(g) → S(surface) + H₂O(g)", "mean_from_the_starting_surface": {"r²SCAN+rVV10": 0.65, "RPBE": 0.57, "rev-vdW-DF2": 0.61, "HSE06": 0.58}, "methods_on_its_sign": "they agree", "mean_from_6_to_8_in_the_cell": {"r²SCAN+rVV10": 0.87, "RPBE": 0.77, "rev-vdW-DF2": 0.84, "HSE06": 0.75}}, {"reaction": "O(surface) + 1/2 S₂(g) → S(surface) + 1/2 O₂(g)", "mean_from_the_starting_surface": {"r²SCAN+rVV10": 2.32, "RPBE": 2.17, "rev-vdW-DF2": 2.26, "HSE06": 2.25}, "methods_on_its_sign": "they agree"}], "the_modified_layer": {"about": "All in r²SCAN+rVV10, as means over each group. For the surface's own atoms, two numbers are the values before and after the modification. Bonds are judged by distance. A back bond joins two of the starting surface's atoms, other than H and terminal groups, and counts as broken once it's 25% longer or another atom has gone into it. ICOHP (more negative for a stronger covalent bond, and not a bond energy) and the bond order ICOBI come from our DFT code's own, still provisional projection, and compare only between bonds of the same elements. Bader's charges are left out where their basins are in doubt. Löwdin's depend on the projection, and show only trends.", "added_atoms": [{"atoms": "4 S, bonded to 2 Al", "height_over_those_Å": 1.07, "Bader_charge_e": -1.54, "Löwdin_charge_e": -0.39, "S–Al": {"length_Å": 2.19, "range_Å": [2.14, 2.23], "ICOHP_eV": -6.56, "ICOBI": 0.92}}, {"atoms": "2 S, bonded to 3 Al", "height_over_those_Å": 0.77, "Bader_charge_e": -1.6, "Löwdin_charge_e": -0.35, "S–Al": {"length_Å": 2.296, "ICOHP_eV": -5.06, "ICOBI": 0.65}}, {"atoms": "1 S, bonded to 4 Al, with at least one of those over 0.6 Å above it", "height_over_those_Å": -0.12, "Bader_charge_e": -1.69, "Löwdin_charge_e": -0.26, "S–Al": {"length_Å": 2.327, "range_Å": [2.25, 2.37], "ICOHP_eV": -4.59, "ICOBI": 0.55}}, {"atoms": "1 S, bonded to 3 Al, with at least one of those over 0.6 Å above it", "height_over_those_Å": 1.06, "Bader_charge_e": -1.57, "Löwdin_charge_e": -0.36, "S–Al": {"length_Å": 2.348, "range_Å": [2.23, 2.55], "ICOHP_eV": -4.96, "ICOBI": 0.67}}], "lowest_and_highest_added_atom_over_the_starting_top_Å": [-2.49, 1.87], "mean_distance_to_the_nearest_like_added_atom_Å": {"S": 3.51}, "the_surface's_atoms": [{"atoms": "8 Al, bonded to 1 S of the added atoms", "rise_Å": -0.2, "Bader_charge_e": [2.57, 2.54], "change_of_Löwdin_charge_e": -0.17, "back_bonds_an_atom": {"before": 4.0, "kept": 2.8, "broken": 0.1, "lost_in_the_exchange": 1.1, "new": {"O": 0.5}}, "kept_back_bonds": {"to": "O", "length_Å": [1.785, 1.783], "ICOHP_eV": [-5.88, -5.81], "ICOBI": [0.546, 0.54]}}, {"atoms": "2 Al, bonded to 2 S of the added atoms", "rise_Å": 0.23, "Bader_charge_e": [2.57, 2.49], "change_of_Löwdin_charge_e": -0.34, "back_bonds_an_atom": {"before": 4.0, "kept": 2.0, "lost_in_the_exchange": 2.0}, "kept_back_bonds": {"to": "O", "length_Å": [1.775, 1.766], "ICOHP_eV": [-5.84, -5.93], "ICOBI": [0.536, 0.581]}}, {"atoms": "1 lifted Al, bonded to 2 S of the added atoms", "rise_Å": 1.76, "Bader_charge_e": [2.57, 2.47], "change_of_Löwdin_charge_e": -0.35, "back_bonds_an_atom": {"before": 4.0, "kept": 2.0, "broken": 1.0, "lost_in_the_exchange": 1.0}, "kept_back_bonds": {"to": "O", "length_Å": [1.795, 1.82], "ICOHP_eV": [-5.89, -5.05], "ICOBI": [0.563, 0.5]}}, {"atoms": "1 lifted Al, bonded to 3 S of the added atoms", "rise_Å": 1.59, "Bader_charge_e": [2.6, 2.42], "change_of_Löwdin_charge_e": -0.54, "back_bonds_an_atom": {"before": 5.0, "kept": 1.0, "broken": 1.0, "lost_in_the_exchange": 3.0}, "kept_back_bonds": {"to": "O", "length_Å": [1.967, 1.841], "ICOHP_eV": [-4.24, -4.47], "ICOBI": [0.408, 0.427]}}, {"atoms": "1 Al, bonded to 4 S of the added atoms", "rise_Å": 0.89, "Bader_charge_e": [2.56, 2.36], "change_of_Löwdin_charge_e": -0.72, "back_bonds_an_atom": {"before": 4.0, "kept": 0.0, "broken": 1.0, "lost_in_the_exchange": 3.0}}], "broken_back_bonds_in_the_cell": 4}, "levels_eV": {"about": "The edges are the highest filled and lowest empty levels on the mesh, from the vacuum over the top face. The whole slab's are often states of its untreated back, so the upper half's take only levels with a third or more of their weight above about the starting slab's middle, and can jump by 1 eV or more as a level crosses that share. They are a thin slab's, which may be surface states, and aren't the bulk's ionisation energy or electron affinity.", "edges": {"r²SCAN+rVV10": {"before": {"whole_slab": [-7.21, -2.87], "upper_half": [-7.21, -2.87]}, "after": {"whole_slab": [-6.88, -3.81], "upper_half": [-6.88, -3.81]}}, "HSE06": {"before": {"whole_slab": [-8.04, -2.64], "upper_half": [-8.04, -2.64]}, "after": {"whole_slab": [-7.36, -3.6], "upper_half": [-7.36, -3.6]}}}, "rise_of_the_vacuum_level_over_the_held_atoms'_potential": {"r²SCAN+rVV10": 1.08, "RPBE": 1.05, "rev-vdW-DF2": 0.96, "HSE06": 1.06}}, "other_structures": {"others_that_r²SCAN+rVV10_relaxed_to_within_0.01_to_0.2_eV_a_cell": 0, "some_with_other_sites_or_bonds (which needn't be the next lowest)": [{"r²SCAN+rVV10_energy_above_this_one_eV_a_cell": 0.37, "added_atoms": "4 S bonded to 3 Al; 3 S bonded to 2 Al; 1 S bonded to 2 Al, with at least one of those over 0.6 Å above it. Broken bonds of the surface's own: 7. New ones: 7."}, {"r²SCAN+rVV10_energy_above_this_one_eV_a_cell": 2.31, "added_atoms": "5 S bonded to 2 Al; 3 S bonded to 3 Al. Broken bonds of the surface's own: 0."}]}, "structure": {"about": "Relaxed in r²SCAN+rVV10, in Cartesian Å, and without its 43 deepest atoms.", "cell": [[10.363, 0.0, 0.0], [-0.074, 10.699, 0.0], [0.0, 0.0, 30.0]], "added": ["S 4.82 6.25 13.97", "S 7.86 3.89 13.31", "S 7.84 7.39 12.14", "S 3.20 9.63 11.88", "S 2.77 3.59 11.84", "S 9.15 0.95 11.44", "S 5.44 1.51 11.35", "S 7.66 3.40 9.61"], "others": ["Al 6.57 5.62 12.75", "Al 3.92 5.56 12.13", "Al 7.52 2.44 11.77", "O 5.52 5.18 11.30", "O 2.68 6.41 11.15", "Al 2.15 8.08 10.77", "Al 9.51 6.86 10.77", "O 0.40 8.08 10.73", "O 0.04 5.35 10.61", "Al 4.79 10.14 10.52", "O 6.36 9.40 10.51", "Al 1.80 4.98 10.33", "Al 7.73 10.48 10.14", "Al 3.74 2.48 10.11", "Al 7.21 7.97 9.74", "O 0.84 3.19 9.70", "Al 5.74 4.68 9.66", "O 8.61 9.08 9.59", "Al 0.76 1.43 9.56", "Al 9.79 4.14 9.51", "O 0.88 10.38 9.45", "O 8.24 6.50 9.41", "O 2.63 1.36 9.38", "Al 10.26 8.97 9.00", "O 4.48 3.61 8.99", "O 2.46 8.43 8.98", "O 4.42 10.27 8.72", "Al 2.55 10.32 8.67", "O 2.33 5.50 8.65", "O 5.27 5.93 8.61", "O 7.18 0.42 8.54", "O 0.09 7.25 8.35", "O 9.82 1.44 8.22", "O 6.38 8.31 8.12", "Al 1.83 7.09 8.02", "Al 8.13 1.76 7.96", "O 9.92 4.62 7.82", "Al 8.91 6.15 7.76", "Al 5.92 10.02 7.72", "Al 4.01 4.95 7.60", "O 9.97 9.60 7.25", "Al 5.88 6.84 7.18", "O 7.27 5.50 7.12", "O 1.94 10.63 6.96", "Al 0.95 4.02 6.78", "Al 0.23 0.58 6.74", "O 4.10 6.63 6.67", "O 2.73 4.05 6.62"]}, "run_times": ["r²SCAN+rVV10 relaxation of the starting surface in our DFT code, with other functionals' single points (99 atoms): 1,185 s on 16 vCPUs (Intel Xeon).", "r²SCAN+rVV10 relaxations of a gas in our DFT code, with other functionals' single points, 4 runs (2 to 3 atoms): 143 to 800 s each on 8 vCPUs (AMD EPYC).", "relaxations with the treatment undone, on the learned potential PET-MAD-S (1.6): 106 s on 16 vCPUs (Intel Xeon Platinum 8488C).", "HSE06 single points in our DFT code, from r²SCAN+rVV10's states (99 atoms): 407 s on 32 vCPUs (Intel Xeon).", "basin hopping on the learned potentials PET-MAD-XS and PET-MAD-S (1.6), 4 runs (99 atoms): 1,345 to 2,289 s each on 16 vCPUs (AMD EPYC, Intel Xeon).", "random changes to structures, with no calculation: 8 s on 4 vCPUs (Intel Xeon).", "relaxations with a learned potential, and not DFT, 3 runs (99 atoms): 1 to 28 s each on one shared H100.", "r²SCAN+rVV10 relaxations of a coverage's candidates in our DFT code, with other functionals' single points (99 atoms): 1,044 s on 16 vCPUs (AMD EPYC).", "HSE06 single points in our DFT code, from r²SCAN+rVV10's states (99 atoms): 29 s on one H100."]}